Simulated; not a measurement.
{"material": "amorphous SiO₂/largely crystalline HfO₂ with an oxide layer of 75% Lu and 25% Zr", "family": "dipole layers between amorphous silica and largely crystalline hafnia", "design": {"dopant": "Lu", "codopant": "Zr", "share": 25}, "added_cations_1e14_per_cm2": {"Lu": 5.44, "Zr": 1.81}, "method": "Learned potentials made this structure. NEP89 quenched the two films, and PET-MAD relaxed them, and then, with every mass set to 25 u, melted the middle of the stack at 5000 K, held it at 3200 K for 4.5 ps, cooled it to 1400 K in 9 ps and then to 100 K, and relaxed it. r²SCAN at 500 eV (PAW, Γ point, dipole correction) then relaxed it for up to 12 steps, towards 0.12 eV/Å. Atoms tagged 0 stayed where the potentials put them, and those tagged 2 moved as one body. The undoped stacks' and crystalline oxides' values were calculated beforehand in the DFT code, with the same PAW files. A threshold shift is the vacuum step of a blank, which is the same stack with a layer of HfO₂, less this stack's.", "check_against_measurements": "This method missed its check: for six elements, differences between mean shifts were 0.32 V off, where 0.25 was allowed and predicting no change gives 0.44. That supports a large change's direction, and not its size. The other quantities are unchecked. No measured shift was compared for Lu. No measured shift was compared for Zr.", "limits": "There is no silicon channel, gate metal or fixed charge, and the layer was put at the interface by hand. The potentials have no explicit long-range electrostatics. PET-MAD's energies favour large dipoles more than r²SCAN's do, so it probably exaggerates differences between layers. The slab's free faces can set its gap. The melt's height is fixed by an assumed volume for each oxide, which the added thickness mostly repeats.", "note": "This is one small glass. Its step scatters from glass to glass by 0.6 to 1.2 V, depending on the layer, so only the mean of many is a prediction. A state's shares are as the DFT code divides it among the atoms, and another division would give other shares.", "zero_of_the_shifts": "The blank only adds HfO₂ to HfO₂, which should shift nothing, yet its vacuum step lies 0.26 ± 0.05 V from that of the stack with no layer, for an unknown cause. So the zero of these shifts is unsure by about that much, and those from the blank were mostly more negative than the measured ones. This layer's mean shift is negative from the blank and positive from the stack with no layer, so the calculation doesn't show which way it moves a threshold.", "threshold_shift_of_all_cells_V": {"mean": -0.255, "standard_error": 0.071, "cells": 127, "mean_from_the_stack_with_no_layer": 0.009}, "r2SCAN": {"vacuum_step_hafnia_less_silica_eV": -1.78, "slab_gap_eV": 3.576, "highest_filled_state_shares": {"Si": 0.03, "O": 0.92, "Hf": 0.01, "Lu": 0.04, "Zr": 0.0}, "lowest_empty_state_shares": {"Si": 0.0, "O": 0.39, "Hf": 0.61, "Lu": 0.0, "Zr": 0.0}, "threshold_shift_V": 0.539, "largest_force_left_eV_per_angstrom": 0.102, "dopants": {"Lu": {"effective_coordination_number": 5.09, "oxygen_bond_angstrom": 2.184, "share_of_its_oxygens_on_Si": 0.75, "share_of_its_oxygens_on_Hf": 0.33}, "Zr": {"effective_coordination_number": 5.37, "oxygen_bond_angstrom": 2.081, "share_of_its_oxygens_on_Si": 0.09, "share_of_its_oxygens_on_Hf": 0.73}}, "Si_O_Si_bridges": 37, "oxygens_on_one_Si": 21, "O_O_bonds": 0}, "structure_from_the_learned_potentials": {"cell_angstrom": [10.5, 10.5, 29.0], "elements": "Si Si O O O O Si Si O Si Si Si O O Si O O O O O Si Si Si O Si Si O O Si Si O Si O O O O O Si Si O O O O O O O O O O O Si O Si O O O Si O O O Si O O O O O O O O Si Si O O O O O Hf Hf Hf O O O Hf O O O O O Hf O Hf O Hf O O O O Hf O O Hf O Hf Hf Hf O O Hf Hf O Hf O O O O O Hf O O O O O Hf Hf Hf O Hf O Hf O O O O O O Hf O O O O O Hf O Hf Lu O O O O O O O O O O Zr Lu Zr Lu Lu Lu Lu O O O", "tags": "111011101000100000101010100111110001000011100110010010100101111001100101112111111212122221212121122212221112112222121112212121122211112222221121111111111111111111111", "positions_angstrom": [[1.673, 1.525, 10.78], [7.593, 1.444, 9.031], [1.86, 5.787, 9.72], [2.651, 1.291, 7.155], [6.578, 3.054, 12.302], [9.216, 2.918, 12.633], [4.583, 6.264, 15.325], [8.625, 1.405, 6.045], [0.326, 4.726, 15.416], [2.862, 2.906, 7.085], [1.826, 6.92, 8.438], [10.411, 3.842, 5.995], [4.774, 7.689, 14.538], [6.499, 3.457, 7.318], [7.624, 4.631, 7.362], [4.256, 3.054, 6.164], [7.015, 5.874, 6.539], [8.949, 10.359, 5.623], [7.395, 8.606, 14.179], [7.37, 8.236, 5.497], [0.657, 6.237, 11.197], [3.783, 0.12, 7.192], [2.547, 4.18, 9.938], [3.461, 9.398, 6.161], [8.285, 6.008, 10.071], [7.291, 8.768, 8.703], [8.755, 1.414, 7.688], [1.115, 2.564, 13.938], [0.996, 7.98, 13.598], [8.056, 3.287, 11.569], [0.753, 7.645, 11.956], [5.834, 8.964, 14.444], [2.096, 7.242, 5.292], [6.136, 8.044, 7.813], [7.091, 1.838, 5.559], [5.74, 9.723, 15.916], [9.135, 4.276, 6.908], [0.604, 6.722, 5.779], [6.324, 7.329, 6.349], [3.176, 3.6, 8.544], [0.517, 1.165, 11.836], [1.064, 5.005, 12.078], [8.371, 2.239, 10.291], [7.843, 4.937, 8.926], [9.776, 2.42, 5.413], [7.608, 7.528, 9.865], [3.204, 1.417, 11.4], [1.421, 3.504, 6.578], [3.222, 7.095, 7.615], [5.391, 9.878, 13.226], [3.409, 7.758, 6.137], [8.639, 8.682, 7.744], [9.324, 4.397, 15.781], [4.869, 7.239, 5.628], [1.53, 8.347, 9.083], [10.0, 7.893, 5.514], [8.78, 8.806, 6.095], [3.195, 8.992, 10.973], [7.026, 10.352, 8.951], [8.943, 2.98, 16.426], [10.377, 1.913, 13.127], [6.117, 2.072, 9.331], [3.771, 4.266, 10.937], [5.224, 0.85, 6.968], [3.758, 9.966, 8.653], [5.816, 0.838, 17.97], [1.422, 3.044, 10.233], [0.204, 5.249, 5.159], [0.657, 6.54, 7.396], [2.536, 9.522, 9.65], [5.748, 2.313, 6.446], [9.891, 6.266, 10.193], [3.496, 6.258, 16.56], [3.897, 5.755, 19.367], [7.86, 2.552, 23.836], [9.082, 2.838, 19.123], [7.532, 6.274, 18.211], [5.348, 4.275, 19.679], [4.869, 7.671, 19.663], [0.791, 7.652, 18.026], [5.778, 9.549, 20.023], [2.61, 6.056, 23.83], [10.118, 7.675, 19.682], [10.302, 2.554, 23.779], [6.082, 2.482, 15.957], [7.862, 6.05, 23.831], [2.603, 9.555, 23.833], [10.255, 7.807, 21.822], [9.006, 7.804, 23.409], [3.616, 1.076, 14.326], [6.419, 9.551, 22.308], [1.689, 9.464, 13.75], [9.007, 0.801, 23.411], [8.305, 8.184, 19.082], [7.533, 4.298, 22.019], [1.359, 4.373, 18.277], [9.034, 5.813, 19.513], [3.754, 0.803, 23.409], [5.006, 0.802, 21.824], [7.535, 0.799, 22.023], [9.18, 9.737, 15.335], [5.006, 7.801, 21.822], [3.754, 7.804, 23.406], [3.756, 4.304, 23.41], [9.978, 0.994, 19.689], [8.819, 5.645, 16.785], [0.5, 9.574, 19.98], [1.17, 6.056, 22.303], [7.14, 9.506, 17.829], [1.012, 6.107, 20.189], [6.42, 6.05, 22.308], [7.534, 7.803, 22.021], [5.006, 4.302, 21.826], [10.257, 0.803, 21.823], [3.033, 0.483, 19.117], [10.302, 6.056, 23.776], [2.341, 6.271, 18.175], [0.713, 1.013, 18.118], [6.249, 2.481, 20.23], [2.284, 7.807, 22.015], [2.285, 0.806, 22.017], [3.938, 2.88, 19.302], [6.419, 2.549, 22.309], [7.602, 2.169, 17.626], [1.167, 9.556, 22.304], [4.204, 4.945, 14.389], [4.868, 0.936, 19.722], [10.298, 9.556, 23.778], [1.17, 2.555, 22.306], [2.608, 2.555, 23.835], [6.712, 4.312, 18.21], [5.987, 7.682, 18.025], [8.044, 0.426, 16.521], [8.275, 4.689, 14.521], [5.044, 9.551, 23.776], [9.007, 4.3, 23.406], [5.05, 2.551, 23.783], [5.052, 6.055, 23.782], [7.855, 9.552, 23.842], [2.284, 4.305, 22.019], [8.226, 0.443, 18.965], [10.361, 4.32, 19.695], [10.256, 4.301, 21.82], [1.756, 9.612, 17.985], [1.606, 0.735, 15.178], [3.122, 8.169, 18.836], [8.021, 4.949, 11.332], [1.895, 6.808, 14.166], [1.568, 0.34, 9.692], [9.978, 8.018, 14.273], [6.307, 6.118, 20.16], [8.223, 8.282, 16.585], [0.925, 2.548, 20.234], [0.357, 9.79, 16.347], [2.9, 2.243, 16.569], [2.216, 2.427, 18.37], [4.978, 2.57, 10.949], [4.588, 0.986, 16.013], [3.449, 10.101, 12.687], [1.901, 4.721, 14.042], [8.221, 6.837, 14.962], [6.236, 3.962, 14.505], [9.856, 0.734, 14.138], [6.172, 5.894, 15.682], [2.986, 10.136, 16.555]]}, "structure_after_r2SCAN": {"cell_angstrom": [10.5, 10.5, 29.0], "elements": "Si Si O O O O Si Si O Si Si Si O O Si O O O O O Si Si Si O Si Si O O Si Si O Si O O O O O Si Si O O O O O O O O O O O Si O Si O O O Si O O O Si O O O O O O O O Si Si O O O O O Hf Hf Hf O O O Hf O O O O O Hf O Hf O Hf O O O O Hf O O Hf O Hf Hf Hf O O Hf Hf O Hf O O O O O Hf O O O O O Hf Hf Hf O Hf O Hf O O O O O O Hf O O O O O Hf O Hf Lu O O O O O O O O O O Zr Lu Zr Lu Lu Lu Lu O O O", "tags": "111011101000100000101010100111110001000011100110010010100101111001100101112111111212122221212121122212221112112222121112212121122211112222221121111111111111111111111", "positions_angstrom": [[1.654, 1.515, 10.72], [7.6, 1.438, 9.03], [1.873, 5.794, 9.711], [2.651, 1.291, 7.155], [6.622, 3.083, 12.3], [9.252, 2.954, 12.599], [4.723, 6.462, 15.208], [8.625, 1.405, 6.045], [0.474, 4.752, 15.328], [2.862, 2.906, 7.085], [1.826, 6.92, 8.438], [10.411, 3.842, 5.995], [4.928, 7.874, 14.385], [6.499, 3.457, 7.318], [7.624, 4.631, 7.362], [4.256, 3.054, 6.164], [7.015, 5.874, 6.539], [8.949, 10.359, 5.623], [7.57, 8.811, 14.105], [7.37, 8.236, 5.497], [0.671, 6.272, 11.172], [3.783, 0.12, 7.192], [2.539, 4.177, 9.939], [3.461, 9.398, 6.161], [8.291, 6.019, 10.056], [7.291, 8.768, 8.703], [8.755, 1.414, 7.688], [1.226, 2.625, 13.774], [1.088, 8.041, 13.555], [8.085, 3.309, 11.541], [0.752, 7.679, 11.933], [5.993, 9.161, 14.262], [2.096, 7.242, 5.292], [6.136, 8.044, 7.813], [7.091, 1.838, 5.559], [5.844, 9.973, 15.686], [9.135, 4.276, 6.908], [0.604, 6.722, 5.779], [6.324, 7.329, 6.349], [3.176, 3.6, 8.544], [0.489, 1.156, 11.762], [1.088, 5.035, 12.037], [8.386, 2.255, 10.273], [7.843, 4.937, 8.926], [9.776, 2.42, 5.413], [7.612, 7.533, 9.862], [3.186, 1.402, 11.332], [1.421, 3.504, 6.578], [3.222, 7.095, 7.615], [5.57, 9.969, 12.955], [3.409, 7.758, 6.137], [8.639, 8.682, 7.744], [9.451, 4.527, 15.668], [4.869, 7.239, 5.628], [1.511, 8.351, 9.056], [10.0, 7.893, 5.514], [8.78, 8.806, 6.095], [3.15, 8.987, 10.953], [7.026, 10.352, 8.951], [9.03, 3.121, 16.316], [10.439, 1.964, 13.053], [6.126, 2.073, 9.333], [3.752, 4.244, 10.956], [5.224, 0.85, 6.968], [3.758, 9.966, 8.653], [5.934, 0.987, 17.869], [1.401, 3.046, 10.202], [0.204, 5.249, 5.159], [0.657, 6.54, 7.396], [2.514, 9.525, 9.621], [5.748, 2.313, 6.446], [9.9, 6.275, 10.178], [3.664, 6.489, 16.466], [4.034, 5.99, 19.28], [7.971, 2.797, 23.737], [9.235, 3.082, 19.009], [7.697, 6.537, 18.054], [5.5, 4.524, 19.554], [5.006, 7.901, 19.576], [0.935, 7.862, 17.952], [5.926, 9.786, 19.945], [2.721, 6.302, 23.731], [10.266, 7.905, 19.594], [10.412, 2.8, 23.68], [6.203, 2.664, 15.908], [7.973, 6.296, 23.732], [2.714, 9.801, 23.735], [10.366, 8.053, 21.724], [9.117, 8.049, 23.31], [3.768, 1.153, 14.216], [6.53, 9.797, 22.21], [1.787, 9.52, 13.704], [9.118, 1.046, 23.312], [8.454, 8.45, 19.036], [7.644, 4.544, 21.921], [1.509, 4.617, 18.18], [9.19, 6.062, 19.362], [3.864, 1.048, 23.31], [5.116, 1.047, 21.726], [7.646, 1.045, 21.924], [9.297, 9.84, 15.316], [5.117, 8.046, 21.723], [3.864, 8.05, 23.307], [3.867, 4.549, 23.312], [10.125, 1.247, 19.586], [8.975, 5.787, 16.657], [0.652, 9.815, 19.899], [1.281, 6.302, 22.204], [7.282, 9.712, 17.819], [1.147, 6.34, 20.109], [6.531, 6.296, 22.209], [7.645, 8.048, 21.922], [5.116, 4.547, 21.727], [10.368, 1.048, 21.724], [3.152, 0.749, 19.05], [10.413, 6.301, 23.677], [2.498, 6.502, 18.077], [0.843, 1.244, 18.014], [6.375, 2.724, 20.129], [2.394, 8.052, 21.916], [2.396, 1.051, 21.919], [4.131, 3.119, 19.06], [6.53, 2.794, 22.21], [7.713, 2.36, 17.546], [1.278, 9.802, 22.205], [4.349, 5.116, 14.307], [4.994, 1.183, 19.617], [10.409, 9.802, 23.68], [1.281, 2.8, 22.207], [2.719, 2.801, 23.736], [6.859, 4.573, 18.1], [6.103, 7.926, 17.941], [8.174, 0.548, 16.484], [8.407, 4.828, 14.406], [5.155, 9.797, 23.678], [9.118, 4.545, 23.308], [5.161, 2.797, 23.684], [5.163, 6.301, 23.683], [7.966, 9.797, 23.743], [2.395, 4.55, 21.921], [8.351, 0.704, 18.914], [10.503, 4.56, 19.583], [10.367, 4.546, 21.722], [1.885, 9.826, 17.928], [1.718, 0.857, 15.088], [3.258, 8.397, 18.76], [8.031, 4.971, 11.32], [2.013, 6.868, 14.086], [1.544, 0.341, 9.626], [10.106, 8.112, 14.283], [6.45, 6.363, 20.064], [8.284, 8.354, 16.561], [1.069, 2.796, 20.13], [0.481, 9.945, 16.316], [2.959, 2.443, 16.407], [2.349, 2.661, 18.23], [4.992, 2.558, 10.97], [4.702, 1.159, 15.926], [3.555, 10.111, 12.622], [2.044, 4.773, 13.949], [8.306, 6.974, 14.855], [6.362, 4.109, 14.419], [9.964, 0.826, 14.126], [6.307, 6.085, 15.57], [3.122, 10.336, 16.513]]}, "run_times": ["melt and quench of 2 cells with the learned potential PET-MAD, 64 runs (165 atoms): 2,137 to 4,841 s each on 4 vCPUs (AMD EPYC, Intel Xeon).", "r²SCAN relaxation, 127 runs (165 atoms): 140 to 736 s each on 16 vCPUs (AMD EPYC, Intel Xeon).", "HSE06 single point, 4 runs (165 atoms): 404 to 910 s each on 16 vCPUs (AMD EPYC, Intel Xeon)."]}